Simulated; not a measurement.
{"material": "amorphous Al₇₆La₂₄ oxide", "family": "silicate glasses and oxynitrides", "design": {"base": "Al", "second": "La", "second_percent": 24, "third": null, "third_percent": 0, "fourth": null, "fourth_percent": 0, "nitrogen": 0}, "nominal_atomic_percent": {"Al": 30.4, "La": 9.6, "O": 60.0}, "method": "One cell of this glass, which learned potentials quenched from the melt and DFT then relaxed. One cell's values scatter about the glass's. Springs kept the hot anions from pairing. So fast a quench leaves more disorder than a real glass has, and the composition may really crystallise or unmix. VASP then calculated the cells in r²SCAN+rVV10 at one k-point, without spin. A cell counts as relaxed if no force is over 0.15 eV/Å. A learned potential proposes how the ions follow a strain or a field, and directions in which it slides are pinned. That can leave one cell's modulus a fifth too high. The moduli are Voigt's averages, an upper bound. Neighbours are counted within 1.32 times the cation's usual distance to its three nearest anions, and their means are over the cations. The mean bond length averages each kind of bond's median. The formation energy is from the elements' crystals and molecules, whose runs had their own cutoff and k-meshes, with no correction. The electrons' responses are plain r²SCAN's. The spectrum is of independent electrons on a finer mesh, with the empty bands raised by HSE06's shift. Tauc's line is fitted where α is 30,000 to 200,000 per cm, and no gap is given where it ends well below the cells' lowest transitions. The index is at 633 nm, from ε∞ in a finite field, with that spectrum's dispersion.", "check_against_measurements": {"summary": "Against measurements on dense films and bulk glasses of oxides and oxynitrides, this method's mean error, and its root-mean-square error in a change, were: density 1% low and 5% (45 cases); Young's modulus 18% low and 21% (29 cases); index 1% high and 3% (34 cases); dielectric constant κ 3% low and 37% (76 cases); Tauc gap 13% low and 23% (31 cases, and 1 with no value). Over amorphous materials of all sorts, they were 1% high and 2% for 50 bond lengths, and 1% high and 13% for 53 coordination numbers. No formation energy or thermal conductivity was compared.", "properties": {"density": {"bar": "met", "least_change_taken_as_resolved": "12%"}, "Young's modulus": {"bar": "missed, with an error in a change of 21% (23% among films), against a bar of 11% and 64% for predicting no change", "least_change_taken_as_resolved": "26%"}, "refractive index": {"bar": "missed, with an error in a change of 4.1% among films, against a bar of 3.5% and 19% for predicting no change", "least_change_taken_as_resolved": "7%"}, "dielectric constant κ": {"bar": "missed, with an error in a change of 37% (45% among films), against a bar of 15% and 90% for predicting no change", "least_change_taken_as_resolved": "57%"}, "Tauc gap": {"bar": "missed, with an error in a change of 23%, against a bar of 9% and 39% for predicting no change", "least_change_taken_as_resolved": "26%"}, "mean bond length": {"bar": "missed, with an error in a change of 2.7% among films, against a bar of 2% and 22% for predicting no change", "least_change_taken_as_resolved": "4%"}, "mean coordination number": {"bar": "missed, with an error in a change of 13% (15% among films), against a bar of 10% and 69% for predicting no change", "least_change_taken_as_resolved": "17%"}}}, "atoms_in_the_cell": {"Al": 31, "La": 9, "O": 60}, "density_g_per_cm3": 3.958, "youngs_modulus_gpa": 103.476, "mean_coordination": 4.95, "mean_bond_length_angstrom": 2.036, "formation_energy_ev_per_atom": -3.351, "static_dielectric_constant": 11.787, "refractive_index": 1.757, "tauc_gap_ev": 6.252, "bulk_modulus_gpa": 86.422, "shear_modulus_gpa": 39.785, "electronic_dielectric_constant": 3.031, "hse06_gap_between_levels_at_gamma_ev": 5.46, "failures": [], "structure_from_the_learned_potential": {"cubic_cell_side_angstrom": 10.838, "positions_angstrom": {"Al": [[6.053, 5.765, 8.788], [9.829, 2.101, 9.452], [10.677, 6.635, 10.505], [7.344, 6.949, 0.686], [3.572, 4.646, 8.415], [3.807, 1.518, 4.342], [8.011, 1.894, 2.566], [3.329, 2.842, 0.622], [9.283, 1.567, 6.305], [1.355, 4.311, 9.911], [4.205, 6.512, 0.131], [9.943, 10.44, 8.657], [1.811, 7.458, 1.583], [0.653, 6.235, 7.453], [1.329, 1.147, 10.28], [2.644, 4.224, 5.805], [0.671, 8.712, 6.565], [8.712, 7.484, 8.837], [4.244, 8.932, 1.76], [5.453, 1.256, 1.606], [5.525, 5.156, 5.959], [6.599, 7.287, 3.65], [7.998, 10.466, 4.725], [6.482, 2.092, 5.423], [6.651, 7.785, 6.444], [7.156, 10.101, 7.808], [1.677, 9.757, 3.512], [6.712, 9.769, 1.986], [10.653, 4.252, 4.916], [4.949, 10.332, 6.473], [2.002, 5.076, 2.731]], "La": [[3.183, 9.138, 8.761], [9.338, 4.654, 1.977], [1.79, 1.296, 7.017], [9.813, 7.496, 4.196], [9.633, 9.5, 0.902], [0.912, 1.826, 2.975], [6.512, 2.12, 9.12], [5.292, 4.439, 2.753], [3.273, 7.385, 5.189]], "O": [[2.99, 6.149, 1.4], [7.547, 1.319, 4.199], [9.383, 5.289, 4.359], [1.922, 7.611, 7.222], [2.978, 3.692, 2.093], [7.636, 8.408, 7.759], [4.984, 2.319, 0.337], [10.176, 6.405, 8.798], [5.569, 8.486, 2.867], [5.471, 6.239, 4.51], [10.491, 0.487, 10.223], [3.925, 8.264, 0.188], [1.745, 5.402, 8.619], [2.583, 2.64, 4.926], [9.215, 6.872, 0.612], [0.507, 9.965, 7.703], [2.939, 5.258, 4.242], [0.944, 4.99, 6.085], [7.584, 7.81, 4.989], [0.585, 4.088, 3.286], [6.491, 6.12, 7.078], [5.845, 3.685, 5.132], [0.887, 7.966, 0.205], [7.618, 2.095, 6.76], [10.361, 2.584, 5.347], [3.066, 3.941, 10.131], [0.328, 10.186, 2.538], [9.43, 10.75, 5.654], [4.972, 1.107, 5.62], [6.799, 10.195, 6.026], [2.683, 0.265, 3.876], [4.993, 10.442, 1.518], [5.497, 10.563, 8.208], [5.734, 6.028, 0.8], [7.303, 3.466, 2.304], [4.902, 1.991, 3.072], [2.728, 8.643, 2.602], [1.164, 8.832, 4.888], [2.416, 0.422, 9.184], [3.18, 10.247, 6.696], [5.463, 4.117, 8.508], [7.29, 8.74, 0.706], [2.846, 3.29, 7.415], [10.346, 7.393, 6.449], [8.092, 9.651, 3.157], [2.148, 1.543, 0.886], [0.636, 2.73, 9.705], [0.409, 5.09, 0.299], [7.382, 6.547, 9.656], [0.866, 6.617, 2.792], [10.186, 1.447, 7.839], [8.427, 2.925, 9.922], [9.66, 2.16, 2.146], [7.601, 6.483, 2.489], [3.877, 5.373, 6.605], [4.364, 6.274, 9.215], [9.56, 8.882, 9.485], [5.007, 8.445, 6.406], [8.224, 0.182, 8.766], [7.159, 0.718, 1.541]]}}, "structure_relaxed_by_dft": {"cubic_cell_side_angstrom": 10.852, "positions_angstrom": {"Al": [[6.047, 5.785, 8.796], [9.843, 2.096, 9.467], [10.691, 6.641, 10.523], [7.351, 6.961, 0.678], [3.569, 4.652, 8.429], [3.808, 1.521, 4.347], [8.017, 1.895, 2.564], [3.334, 2.846, 0.621], [9.301, 1.579, 6.323], [1.354, 4.317, 9.928], [4.203, 6.531, 0.136], [9.964, 10.451, 8.664], [1.822, 7.478, 1.587], [0.653, 6.241, 7.472], [1.33, 1.155, 10.289], [2.652, 4.23, 5.812], [0.681, 8.726, 6.581], [8.721, 7.493, 8.842], [4.253, 8.943, 1.782], [5.46, 1.255, 1.606], [5.529, 5.164, 5.957], [6.62, 7.29, 3.65], [8.008, 10.479, 4.731], [6.491, 2.092, 5.423], [6.666, 7.794, 6.446], [7.174, 10.118, 7.813], [1.675, 9.763, 3.522], [6.726, 9.782, 1.989], [10.675, 4.251, 4.923], [4.961, 10.344, 6.478], [2.008, 5.09, 2.734]], "La": [[3.175, 9.163, 8.777], [9.343, 4.67, 1.984], [1.798, 1.303, 7.012], [9.835, 7.486, 4.221], [9.645, 9.503, 0.891], [0.917, 1.84, 2.963], [6.525, 2.145, 9.14], [5.289, 4.449, 2.756], [3.274, 7.388, 5.205]], "O": [[2.988, 6.155, 1.404], [7.547, 1.316, 4.193], [9.397, 5.282, 4.362], [1.926, 7.62, 7.243], [2.978, 3.701, 2.091], [7.645, 8.42, 7.766], [4.988, 2.316, 0.335], [10.185, 6.405, 8.816], [5.592, 8.492, 2.87], [5.487, 6.242, 4.506], [10.511, 0.482, 10.231], [3.899, 8.281, 0.21], [1.748, 5.401, 8.629], [2.593, 2.652, 4.928], [9.224, 6.884, 0.605], [0.524, 9.978, 7.721], [2.954, 5.267, 4.248], [0.95, 5.009, 6.088], [7.601, 7.818, 4.991], [0.595, 4.102, 3.295], [6.487, 6.13, 7.083], [5.84, 3.683, 5.142], [0.885, 7.974, 0.211], [7.632, 2.101, 6.759], [10.395, 2.583, 5.365], [3.067, 3.943, 10.144], [0.331, 10.166, 2.528], [9.435, 10.776, 5.671], [4.982, 1.096, 5.609], [6.813, 10.203, 6.033], [2.652, 0.276, 3.905], [5.0, 10.454, 1.539], [5.513, 10.576, 8.212], [5.735, 6.052, 0.805], [7.299, 3.464, 2.292], [4.889, 1.988, 3.065], [2.743, 8.645, 2.637], [1.166, 8.838, 4.9], [2.421, 0.433, 9.193], [3.189, 10.255, 6.701], [5.454, 4.133, 8.535], [7.297, 8.752, 0.702], [2.846, 3.296, 7.423], [10.367, 7.404, 6.473], [8.107, 9.665, 3.16], [2.151, 1.546, 0.884], [0.631, 2.736, 9.727], [0.413, 5.099, 0.307], [7.384, 6.56, 9.662], [0.867, 6.631, 2.793], [10.21, 1.452, 7.852], [8.44, 2.923, 9.937], [9.67, 2.173, 2.158], [7.617, 6.485, 2.483], [3.883, 5.374, 6.616], [4.357, 6.293, 9.231], [9.585, 8.887, 9.481], [5.019, 8.456, 6.39], [8.249, 0.184, 8.77], [7.169, 0.716, 1.541]]}}, "run_times": ["melt and quench on the learned potential PET-MAD-S 1.6 (with VASP's single points, to correct its pressure), 5 runs (100 atoms): 2,953 to 6,976 s each on 4 vCPUs (AMD EPYC, Intel Xeon).", "r²SCAN+rVV10 relaxation in VASP, 6 runs (100 atoms): 258 to 905 s each on 16 vCPUs (AMD EPYC, Intel Xeon).", "r²SCAN response to a field in VASP, 4 runs (100 atoms): 835 to 1,955 s each on 16 vCPUs (AMD EPYC, Intel Xeon).", "r²SCAN+rVV10 force constants in VASP, 4 runs (100 atoms): 545 to 997 s each on 16 vCPUs (AMD EPYC, Intel Xeon).", "r²SCAN+rVV10 elastic constants in VASP, 6 runs (100 atoms): 880 to 1,520 s each on 16 vCPUs (AMD EPYC, Intel Xeon).", "HSE06 levels in VASP, 4 runs (100 atoms): 129 to 681 s each on 16 vCPUs (AMD EPYC, Intel Xeon).", "r²SCAN optical spectrum in VASP, 4 runs (100 atoms): 625 to 1,635 s each on 16 vCPUs (AMD EPYC, Intel Xeon).", "melt and quench on the learned potential PET-MAD-S 1.6 (100 atoms): 7,031 s on 4 vCPUs (AMD EPYC)."]}